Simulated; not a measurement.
{"material": "P4/mmm FePt(100) on P6/mmm LaCu₂(10-10)", "family": "joints between two conductors", "design": {"substrate": "LaCu2", "film": "FePt", "fit": 1}, "method": "One abrupt interface between two stoichiometric slabs in vacuum, at 0 K, with the film strained to the substrate. Indices are on the axes of each space group's standard setting. Each crystal was relaxed beforehand in r²SCAN+rVV10 in VASP. The learned potential PET-MAD ranked its faces and endings, and with D3 chose the arrangement, and but for magnetic metals and some other magnets set the film's thinning and inner displacements and each slab's far face, which DFT holds as they are. r²SCAN+rVV10 in our DFT code (PAW, 480 eV, dipole correction) relaxed up to 6 Å on each side of the interface, and the same atoms of each slab alone, for up to three pairs of endings. The values are those of the pair with the highest work of separation less the cost of its two cuts, which is the potential's less what the bare slabs gain in DFT.", "check_against_measurements": {"summary": "The works were compared with published values for 30 pairs. The 6 pairs of solid elements, whose values rest on estimated surface energies, were 0.27 J/m² off (root mean square), but the 24 of a metal on a carbide, nitride or boride, mostly measured as liquid drops and then raised by 28% (the median by which the solid metals' calculated surface energies exceed their liquids' measured surface tensions), were 1.3 J/m² too high on average, and their differences hardly beat predicting none (1.15 against 1.26 J/m²). The work functions of 41 faces, nearly all of elements, were 0.31 eV off, and 0.11 eV too low on average. Works between other compounds, and the distance, are unchecked. About a fifth of the library was added after this comparison: most of its magnets, ordered alloys and semimetals, every crystal of over 24 atoms, and those with Pr, Nd or a noble gas.", "properties": {"work of separation": {"bar": "missed, with an error in a change of 1.18 J/m², against a bar of 0.45 and 1.44 for predicting no change", "least_change_taken_as_resolved": "1.45 J/m²"}, "contact potential": {"bar": "missed, with an error in a change of 0.41 eV, against a bar of 0.30 and 0.82 for predicting no change", "least_change_taken_as_resolved": "0.45 eV"}}}, "warnings": ["Nothing tests how far the two crystals would react in time, or whether this interface could be grown. Other faces, endings or oxygen contents can give very different values."], "substrate": {"formula": "LaCu2", "space_group": "P6/mmm", "lattice_lengths_A": [4.283, 4.283, 3.848], "face": "(10-10)", "cells_in_the_ending": 1, "outer_planes_before_relaxing": "Cu, Cu at 1.2 Å, La at 2.5 Å", "on_the_relaxed_bare_face": "each element's outermost atom lies at a depth of 0.0 Å for Cu and 2.3 Å for La", "bare_work_function_eV": 4.07}, "film": {"formula": "FePt", "space_group": "P4/mmm", "lattice_lengths_A": [2.727, 2.727, 3.709], "face": "(100)", "cells_in_the_ending": 1, "outer_planes_before_relaxing": "Pt, Fe at 1.4 Å, Pt at 2.7 Å", "on_the_relaxed_bare_face": "each element's outermost atom lies at a depth of 0.0 Å for Pt and 1.2 Å for Fe", "note": "The lattice lengths are the unstrained crystal's, and the bare levels the strained film's.", "bare_work_function_eV": 4.56}, "fit": "3 cells of FePt(100) on 2 of LaCu₂(10-10), with [001] along [0001], in 33.0 Å² and 54 atoms; the film is strained by +4.7% and +3.7% in the plane and −4.7% along its normal", "values": {"work_of_separation_J_per_m2": 4.2, "shortest_distance_across_A": 2.4, "contact_potential_eV": 0.49}, "standard_errors": {"work_of_separation_J_per_m2": 0.66, "contact_potential_eV": 0.17, "shortest_distance_across_A": 0.01}, "definitions": {"work_of_separation_J_per_m2": "The energy to part the interface into two relaxed slabs, with the film still strained.", "shortest_distance_across_A": "The shortest distance between an atom of the substrate and one of the film.", "contact_potential_eV": "The film's work function less the substrate's, on the bare faces that join.", "standard_errors": "Rough allowances for tied endings, a field in a slab, charge in r²SCAN's bands or a semimetal's gap on the k-mesh. They aren't statistical, and leave out the method's own error."}, "search": ["the learned potential PET-MAD, with D3's dispersion, relaxed 48 placings of 6 pairs of endings, and has a work of separation of 4.42 J/m² for this one", "LaCu₂ ends, before relaxing and in one cell of its face, in Cu, Cu at 1.2 Å, La at 2.5 Å", "FePt ends, before relaxing and in one cell of its face, in Pt, Fe at 1.4 Å, Pt at 2.7 Å", "FePt's (100) is (110) on the fcc-like axes that are often used for it", "the potential has no spin, and was given Cr in place of Fe", "in the search, ferromagnetic FePt kept its bulk's structure throughout"], "other_endings": ["in the same DFT with LaCu₂ ending in Cu, La at 1.2 Å, Cu at 2.5 Å, which ranks 0.19 J/m² behind: contact potential +0.47 eV and work of separation 3.94 J/m², with a bare work function of 4.09 eV for LaCu₂ and Pt–Cu nearest across (its joined cell's furthest atom, of Cu, moved 0.46 Å)", "in the same DFT with FePt ending in Fe, Pt at 1.4 Å, Fe at 2.7 Å, which ranks 0.83 J/m² behind: contact potential +0.14 eV and work of separation 2.89 J/m², with a bare work function of 4.21 eV for FePt and Pt–Cu nearest across (its joined cell's furthest atom, of Cu, moved 0.50 Å)", "another pair of endings ties with the first, in this ranking or in the potential's alone, so its values could have come first"], "bonding": "shortest distance across 2.40 Å (Fe–Cu, the film's atom first); contacts within 1.17 times their covalent radii and 0.7 Å of both atoms' shortest: Fe–Cu 9.1 per nm² at 2.40–2.80 Å, Pt–Cu 42.5 per nm² at 2.45–2.82 Å", "structure": {"cell_A": [[3.848, 0.0, 0.0], [0.0, 8.567, 0.0], [0.0, 0.0, 40.32]], "symbols": "La Cu Cu La Cu Cu La Cu Cu La Cu Cu La Cu Cu La Cu Cu La Cu Cu La Cu Cu Fe Pt Fe Pt Fe Pt Fe Pt Fe Pt Fe Pt Fe Pt Fe Pt Fe Pt Fe Pt Fe Pt Fe Pt Fe Pt Fe Pt Fe Pt", "substrate_atoms": 24, "positions_from_the_learned_potential_A": [[0.0, 8.56, 7.24], [1.93, 2.14, 8.16], [1.93, 4.28, 9.44], [3.84, 2.14, 10.72], [1.92, 0.0, 11.92], [1.92, 2.14, 13.16], [0.0, 0.0, 14.39], [1.93, 2.07, 15.63], [1.93, 4.29, 16.61], [0.0, 2.05, 18.14], [1.93, 0.01, 19.94], [1.92, 2.58, 20.31], [0.0, 4.28, 7.24], [1.93, 6.42, 8.16], [1.93, 8.56, 9.44], [3.84, 6.42, 10.72], [1.92, 4.28, 11.92], [1.92, 6.42, 13.16], [0.0, 4.28, 14.39], [1.93, 6.51, 15.63], [1.93, 0.01, 17.04], [0.0, 6.53, 18.14], [1.94, 4.29, 18.87], [1.92, 6.0, 20.31], [1.92, 0.01, 33.08], [0.0, 1.44, 31.78], [1.92, 0.01, 30.48], [0.0, 1.44, 29.18], [1.92, 0.01, 27.88], [0.0, 1.44, 26.58], [1.92, 0.01, 25.28], [0.0, 1.44, 23.98], [1.92, 0.01, 22.68], [0.0, 1.44, 21.38], [1.92, 2.86, 33.08], [0.0, 4.29, 31.78], [1.92, 2.86, 30.48], [0.0, 4.29, 29.18], [1.92, 2.86, 27.88], [0.0, 4.29, 26.58], [1.92, 2.86, 25.28], [0.0, 4.29, 23.98], [1.92, 2.86, 22.68], [0.0, 4.29, 21.38], [1.92, 5.72, 33.08], [0.0, 7.15, 31.78], [1.92, 5.72, 30.48], [0.0, 7.15, 29.18], [1.92, 5.72, 27.88], [0.0, 7.15, 26.58], [1.92, 5.72, 25.28], [0.0, 7.15, 23.98], [1.92, 5.72, 22.68], [0.0, 7.15, 21.38]], "relaxed_positions_A": [[0.0, 8.56, 7.24], [1.93, 2.14, 8.16], [1.93, 4.28, 9.44], [3.84, 2.14, 10.72], [1.92, 0.0, 11.92], [1.92, 2.14, 13.16], [0.0, 0.0, 14.39], [1.93, 2.08, 15.65], [1.93, 4.29, 16.67], [0.0, 2.07, 18.22], [1.93, 0.01, 19.9], [1.93, 2.58, 20.46], [0.0, 4.28, 7.24], [1.93, 6.42, 8.16], [1.93, 8.56, 9.44], [3.84, 6.42, 10.72], [1.92, 4.28, 11.92], [1.92, 6.42, 13.16], [0.0, 4.28, 14.39], [1.93, 6.5, 15.65], [1.93, 0.0, 17.02], [0.0, 6.51, 18.22], [1.93, 4.29, 18.96], [1.93, 6.0, 20.46], [1.93, 0.01, 33.16], [0.0, 1.44, 31.86], [1.93, 0.01, 30.56], [0.0, 1.44, 29.26], [1.93, 0.01, 27.96], [0.0, 1.44, 26.66], [1.93, 0.01, 25.33], [0.0, 1.44, 24.0], [1.93, 0.01, 22.7], [0.0, 1.32, 21.3], [1.93, 2.86, 33.16], [0.0, 4.29, 31.86], [1.93, 2.86, 30.56], [0.0, 4.29, 29.26], [1.93, 2.86, 27.96], [0.0, 4.29, 26.66], [1.93, 2.87, 25.34], [0.0, 4.29, 23.92], [1.93, 2.86, 22.84], [0.0, 4.29, 21.02], [1.93, 5.72, 33.16], [0.0, 7.15, 31.86], [1.93, 5.72, 30.56], [0.0, 7.15, 29.26], [1.93, 5.72, 27.96], [0.0, 7.15, 26.66], [1.93, 5.71, 25.34], [0.0, 7.14, 24.0], [1.93, 5.72, 22.84], [0.0, 7.26, 21.3]], "largest_force_eV_per_A": 0.048}, "run_times": ["structure search with the learned potential PET-MAD and D3 (54 atoms): 82 s on 16 vCPUs (Intel Xeon).", "r²SCAN+rVV10 relaxation of a slab in our DFT code, 7 runs (24 to 54 atoms): 49 to 1,308 s each on 16 vCPUs (Intel Xeon).", "r²SCAN+rVV10 single point of a slab in our DFT code, 7 runs (24 to 54 atoms): 32 to 337 s each on 16 vCPUs (Intel Xeon)."]}